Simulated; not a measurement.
{"formula": "NbNiZn2", "space_group": "I4/mmm", "property": "magnetocrystalline anisotropy and orbital moments", "method": {"name": "r²SCAN with spin–orbit coupling, in the projected form, by second variation, summed by tetrahedra", "program": "dft", "known_error": "On 20 ferromagnetic metals in our tests, given their measured structures and orders, it had the measured easy direction for 16 and the anisotropy constant within a factor of two for 10, but another order can reverse its sign. r²SCAN has no unique form for spins that can tilt. On 60 random magnets with small cells, in the DFT code but with smearing, older PAW data and coarser k-meshes, the spin–orbit part in its multicollinear form, which we trust less, differed from the projected form's by a median of 21%, and had the other sign for 6. In the projected form, second variation came within 10% of self-consistent runs for 56 of the 58 of those that had both."}, "notes": ["The anisotropy is for 0 K, and includes the dipolar energy. We haven't tested the orbital moments against measurements.", "The remaining notes are on the crystal's structure and ground state.", "r²SCAN can give a metal moments that are too large, or that the real one lacks, and can choose the wrong order."], "structure": {"cell": {"a": 3.908, "c": 14.652}, "sites": [["Nb", "4e", 0, 0, 0.1329], ["Ni", "4d", 0, 0.5, 0.25], ["Zn", "4c", 0, 0.5, 0], ["Zn", "4e", 0, 0, 0.3627]], "relaxed_in": "r²SCAN", "starting_structure": "a calculated one from the Alexandria database"}, "values": {"anisotropy_constant_MJ_per_m3": 0.19, "anisotropy_energy_meV_per_magnetic_atom": 0.065, "easy_axis": "c", "direction_is_clear_of_the_k_point_error": true, "spin_magnetisation_T": 0.14, "orbital_moments_μB": {"spins along c": {"Nb": -0.001, "Ni": 0.044}, "spins along a": {"Nb": 0.002, "Ni": 0.029}}}, "ground_state": {"method": "r²SCAN", "program": "dft", "energy_above_hull_meV_per_atom": 87, "magnetic_order": "ferromagnetic"}, "notes_on_the_results": {"notes": ["Spin–orbit coupling is added to the collinear state by second variation. In r²SCAN the spin moments within atomic spheres are Nb 0.12, Ni 0.52 μB.", "The easy axis is c. Spins at right angles to it, along a, cost 0.065 meV per magnetic atom more, so K = 0.186 MJ/m³, to within about 0.008 from the k-points and how they are summed.", "In meV per magnetic atom, the energy along a less that along c is made of +0.062 from spin–orbit coupling in second variation with smearing, +0.005 from removing the smearing and −0.002 from the dipolar fields between the atoms (without a sample's shape). Half the change in each element's spin–orbit energy is Nb +0.017, Ni +0.039, Zn +0.004. That splits what two elements cause together equally between them, and would add up to the first part if second order were exact.", "Orbital moments are means over a site's atoms, projected on orthogonalised (Löwdin) atomic orbitals, in second variation, and positive where parallel to the atom's spin.", "The anisotropy field 2|K|/M would be 3.36 T and the hardness 3.48, but no field, magnetic hardness or energy product is given as a value where μ₀M is under 0.2 T.", "The dipolar part is summed over the spin density of the run without spin–orbit coupling. It leaves out each atom's field on itself, taking an atom to be all the points that lie nearest to it.", "In its projected form, r²SCAN sees the spin density only along the direction that is being tested, so a tilt of the spins away from that direction has no exchange field.", "The finest k-mesh has 4,096 points. The directions' energies are summed on it by tetrahedra, which have no smearing but converge more slowly with the k-mesh. The density, the spin and orbital moments and the elements' shares have a Gaussian smearing of 0.1 eV. The PAW data and the cutoff, of 528 eV, are the defaults of the DFT code."]}, "run_times": {"this_property": ["r²SCAN single point (8 atoms, 512 k-points, spin-polarised): 56 s on 4 vCPUs (Intel Xeon).", "NumPy and SciPy, dipolar sum over the spin density: 9 s on 4 vCPUs (Intel Xeon).", "r²SCAN single point with force-theorem magnetic anisotropy, continued from the converged state, 2 runs (8 atoms, 512 k-points, spin-polarised): 2.5 min and 7.7 min (4,096-point k-mesh for the non-self-consistent bands) on 4 vCPUs (Intel Xeon).", "Together these used 45 vCPU-minutes."]}}